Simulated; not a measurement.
{"formula": "EuGe2I6", "space_group": "C2/m", "property": "electric field gradients and quadrupole couplings", "method": {"name": "r²SCAN+rVV10", "program": "dft", "known_error": "In our tests on 74 crystals, none a known magnet or with a U, 83 quadrupole couplings lay typically 10% from the measured ones, but small ones can be far off, and in four salts with nearly degenerate d orbitals Fe's Mössbauer splittings were mostly 1.6 to 3 times too large."}, "notes": ["The gradients are for atoms at rest. Vzz is the tensor's principal value of largest size. A coupling is the size of eQVzz/h, for the isotope's tabulated quadrupole moment Q (Stone, IAEA, INDC(NDS)-0833, 2021). A site's number counts its element's sites in the structure's order.", "Spin–orbit coupling is left out, which can move the gradients at and beside Eu and I. In our tests it moved some heavy elements' by next to nothing, and Bi's in Bi₂Se₃ by over half.", "We haven't compared a gradient at Eu with measurement, so the known error doesn't cover it.", "The gradients are those of the magnetic state, whose order, uneven filling of the orbitals or slight distortion can give a site a gradient or an asymmetry that the structure's symmetry forbids. Where it makes a site's atoms differ, the largest is given. An NQR line leaves out the hyperfine field of that order, which would split it.", "The remaining notes are on the crystal's structure and ground state.", "r²SCAN can make the volume of a compound of divalent Eu 5% too small.", "r²SCAN puts europium's filled 4f states too high, so the real gap may be much wider than r²SCAN's.", "The ground state's two gaps alone don't show whether spin–orbit coupling has inverted the bands.", "With spin–orbit coupling a gap in r²SCAN+rVV10 is usually too narrow, unless the bands are inverted, so it needn't be nearer the real one than the gap without.", "r²SCAN+rVV10 can choose the wrong magnetic order, or give one to a crystal that really has none."], "caution": "The crystal's structure or ground state is in some doubt; see the notes after the results.", "values": {"sites": {"Eu": {"Vzz_1e21_V_per_m2": -3.72, "asymmetry": 0.6, "isotope": "151Eu", "quadrupole_coupling_size_MHz": 81.3, "highest_NQR_line_MHz": 23.0}, "Ge": {"Vzz_1e21_V_per_m2": -0.67, "asymmetry": 0.48, "isotope": "73Ge", "quadrupole_coupling_size_MHz": 3.17, "highest_NQR_line_MHz": 0.519}, "I1": {"Vzz_1e21_V_per_m2": -19.2, "asymmetry": 0.22, "Vzz_axis": "towards a neighbouring Eu", "isotope": "127I", "quadrupole_coupling_size_MHz": 319, "highest_NQR_line_MHz": 94.9}, "I2": {"Vzz_1e21_V_per_m2": -3.06, "asymmetry": 0.49, "Vzz_axis": "at 78° to its shortest bond (to Ge)", "isotope": "127I", "quadrupole_coupling_size_MHz": 51.0, "highest_NQR_line_MHz": 14.6}, "I3": {"Vzz_1e21_V_per_m2": 17.6, "asymmetry": 0.3, "Vzz_axis": "towards a neighbouring Ge", "isotope": "127I", "quadrupole_coupling_size_MHz": 292, "highest_NQR_line_MHz": 86.2}}}, "structure": {"cell": {"a": 18.599, "b": 4.348, "c": 8.746, "beta": 101.82}, "sites": [["Eu", "2a", 0, 0, 0], ["Ge", "4i", 0.33, 0, 0.66], ["I", "4i", 0.1766, 0, 0.1026], ["I", "4i", 0.1671, 0, 0.5792], ["I", "4i", 0.4978, 0, 0.732]], "relaxed_in": "r²SCAN+rVV10", "starting_structure": "a guess, made by putting other elements into another crystal's structure, and relaxing or resizing it with learned potentials"}, "ground_state": {"method": "r²SCAN+rVV10", "program": "dft", "energy_above_hull_meV_per_atom": 17, "magnetic_order": "ferromagnetic", "kind_of_order_is_decided_in_this_method": false}, "notes_on_the_results": {"notes": ["By Löwdin's projections, I1's p orbital along the axis of Vzz holds 1.83 electrons, and the two across it 1.68 each on average; I2's p orbital along the axis of Vzz holds 1.72 electrons, and the two across it 1.70 each on average; I3's p orbital along the axis of Vzz holds 1.66 electrons, and the two across it 1.79 each on average. These counts move charge from anions to cations, so they compare only between sites with like neighbours, and to about 0.03 electron. In our tests an imbalance of under 0.2 electron followed the gradient poorly.", "The remaining notes are on the crystal's structure and ground state.", "The magnetic order is undecided, since the lowest states are too close to rank with confidence."]}, "run_times": {"this_property": ["r²SCAN+rVV10 single point with electric field gradients (9 atoms, 120 k-points, spin-polarised): 58 s on 16 vCPUs (Intel Xeon).", "r²SCAN+rVV10 single point (9 atoms, 120 k-points, spin-polarised): 44 s on 16 vCPUs (Intel Xeon).", "Together these used 27 vCPU-minutes."]}}